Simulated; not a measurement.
{"formula": "Ni14CuSi", "space_group": "Amm2", "property": "orbital make-up of the electronic states", "method": {"name": "r²SCAN, with Löwdin's projections of the states", "program": "our DFT code", "known_error": "In our tests on 61 crystals, our DFT code and VASP agreed within 0.05 eV on a centre and 1 point on a share nine times in ten, but another choice of orbitals often changes a share by 10 to 60% of itself, and typically moves a centre by 0.1 eV, or by 0.3 for an early metal's d and 0.7 for a metal's p."}, "notes": ["Our DFT code projects the states on free atoms' orbitals, made orthogonal by Löwdin's method, and our own script averages over energy, so counts and shares are approximate.", "A shell's centre is the mean energy of the middle 80% of its filled states, over all its element's atoms, and its marks are the means around their 10% and 90% points. Its count includes its share of the bonds, so a formally empty shell has one too.", "Energies are from the Fermi level, and states are counted down to −12 eV, or −17 for Si 3p. A shell may have gaps between its marks, so its centre is a mean and needn't be a level. Weight in a distant band can pull a mark far out, and the centre too.", "Densities of states are of both spins, and are converged to about 5%, except beside narrow peaks and in dips. Those at the Fermi level are averaged over about 0.1 eV, so beside a steep edge they take in its tail.", "The rest of the states lies in shells that aren't named, such as most elements' outer s, or in no orbital, as between the atoms. Most metals' empty p shells aren't projected on, so their neighbours' counts and shares take in part of that weight.", "The remaining notes are on the crystal's structure and ground state.", "r²SCAN can give a metal moments that are too large, or that the real one lacks, and can choose the wrong order."], "values": {"filled_shells": {"Ni 3d": {"electrons_per_atom": 8.8, "centre_eV": -2.28, "lower_mark_eV": -4.3, "upper_mark_eV": -0.7}, "Cu 3d": {"electrons_per_atom": 9.7, "centre_eV": -3.41, "lower_mark_eV": -4.9, "upper_mark_eV": -1.5}, "Si 3p": {"electrons_per_atom": 3.2, "centre_eV": -5.17, "lower_mark_eV": -7.5, "upper_mark_eV": -1.8}}, "states_at_the_fermi_level_per_eV_per_atom": 1.02, "mean_states_per_eV_per_atom_in_ranges_from_the_fermi_level": {"−1.5 to 0 eV": 1.76, "−0.3 to 0 eV": 1.08, "0 to 0.3 eV": 1.08, "0 to 1.5 eV": 0.6}, "shares_at_the_fermi_level_percent": {"Ni 3d": 91, "Si 3p": 1, "Cu 3d": 1, "the rest": 7}, "states_at_the_fermi_level_per_eV_per_atom_of_its_element": {"Ni 3d": 1.06, "Cu 3d": 0.17, "Si 3p": 0.22}}, "structure": {"cell": {"a": 8.059, "b": 4.938, "c": 8.501}, "sites": [["Ni", "2a", 0, 0, 0], ["Ni", "2a", 0, 0, 0.5005], ["Ni", "4c", 0.2463, 0, 0.1674], ["Ni", "4c", 0.2523, 0, 0.6687], ["Ni", "4d", 0, 0.249, 0.7504], ["Ni", "4e", 0.5, 0.2487, 0.0843], ["Ni", "8f", 0.2512, 0.2479, 0.9174], ["Cu", "2b", 0.5, 0, 0.334], ["Si", "2b", 0.5, 0, 0.8358]], "relaxed_in": "r²SCAN", "starting_structure": "a calculated one from the Alexandria database"}, "ground_state": {"method": "r²SCAN", "program": "our DFT code", "energy_above_hull_meV_per_atom": 48, "magnetic_order": "ferromagnetic"}, "notes_on_the_results": {"notes": ["Within 1.5 eV of the Fermi level the density of states, per eV and atom and averaged over about 0.1 eV, is highest (2.64) at −1.05 eV. Within 1.5 eV of the Fermi level it is lowest (0.28) at the upper end of that range."]}, "run_times": {"this_property": ["Our DFT code, r²SCAN single point with density of states (16 atoms, 320 k-points, 1,800-point k-mesh for the density of states, spin-polarised): 8.9 min on 16 vCPUs (Intel Xeon)."]}}